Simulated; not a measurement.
{"formula": "MnTe6O13", "space_group": "R-3", "property": "electronic permittivity and Born charges", "method": {"name": "HSE06 perturbation theory, with the ions held, on the structure from r²SCAN+U (U = 1.7 eV on Mn), in its magnetic order", "program": "dft", "known_error": "In our tests of HSE06 on 15 magnetic insulators, beside four in which it gave no value or didn't finish, the electronic permittivity was typically 6% from the measured one, and no crystal's mean error was much over 10%, except in two compounds of Eu, whose values were 20 and 51% too high."}, "notes": ["The indices and the reflectance, at normal incidence, hold well below the gap and above the vibrations, and the polarisability is by Clausius and Mossotti's relation. A single permittivity is a mean over directions, and the single index and the reflectance follow from the mean electronic permittivity. The principal indices are listed lowest first, and the birefringence is their spread.", "Tensors have x along a and y in the plane of a and b, and a Born tensor is that of the atom at its site's listed position, with a row for each direction of the field. An element's sites are numbered in the structure's order.", "The structure's stability wasn't tested in HSE06.", "The values leave out spin–orbit coupling.", "The remaining notes are on the crystal's structure and ground state.", "In our tests on oxides of divalent Mn or Ni, the gap in r²SCAN with a U was mostly too narrow, by up to 1.8 eV.", "r²SCAN+U can choose the wrong magnetic order, or give one to a crystal that really has none."], "structure": {"cell": {"a": 10.28, "c": 19.419}, "sites": [["Mn", "6c", 0, 0, 0.2435], ["Te", "18f", 0.0604, 0.231, 0.9083], ["Te", "18f", 0.0839, 0.2372, 0.4032], ["O", "6c", 0, 0, 0.4098], ["O", "18f", -0.0006, 0.7481, 0.4461], ["O", "18f", 0.0492, 0.1962, 0.8141], ["O", "18f", 0.0537, 0.1816, 0.0711], ["O", "18f", 0.0884, 0.8819, 0.3077]], "relaxed_in": "r²SCAN+U (U = 1.7 eV on Mn)", "starting_structure": "a measured one from the Crystallography Open Database"}, "values": {"electronic_permittivity": 4.55, "refractive_index": 2.13, "principal_refractive_indices": [2.049, 2.174, 2.174], "birefringence": 0.125, "reflectance_below_the_gap": 0.131, "electronic_polarisability_Å3_per_formula_unit": 38.3, "electronic_permittivity_tensor": [[4.73, 0, 0], [0, 4.73, 0], [0, 0, 4.2]], "born_charges_e": [{"site": "Mn", "mean": 2.69, "tensor": [[2.68, -0.02, 0], [0.02, 2.68, 0], [0, 0, 2.7]]}, {"site": "Te1", "mean": 4.56, "tensor": [[5.63, -0.87, 0.37], [-0.97, 4.74, -1.94], [-0.56, -0.62, 3.32]]}, {"site": "Te2", "mean": 4.37, "tensor": [[3.33, -0.04, 0.69], [-0.01, 5.55, -0.84], [0.09, -0.29, 4.22]]}, {"site": "O1", "mean": -2.9, "tensor": [[-3.89, -0.93, 0], [0.93, -3.89, 0], [0, 0, -0.91]]}, {"site": "O2", "mean": -2.35, "tensor": [[-1.37, -0.46, 0.21], [-0.19, -4.18, 0.14], [0.47, 1.09, -1.5]]}, {"site": "O3", "mean": -2.03, "tensor": [[-1.44, -0.15, 0.15], [-0.24, -2.01, 0.86], [0.1, -0.15, -2.63]]}, {"site": "O4", "mean": -2.39, "tensor": [[-4.28, -0.69, -0.04], [-0.94, -1.6, 0.08], [-0.41, 0.26, -1.3]]}, {"site": "O5", "mean": -2.09, "tensor": [[-2.13, 1.01, 0.77], [0.52, -1.44, -0.11], [-0.11, -0.58, -2.71]]}]}, "ground_state": {"method": "r²SCAN+U", "program": "dft", "energy_above_hull_meV_per_atom": 0, "magnetic_order": "antiferromagnetic"}, "run_times": {"this_property": ["HSE06 single point (40 atoms, 9 k-points, spin-polarised): 2.9 min on 16 vCPUs (Intel Xeon).", "HSE06 DFPT permittivity and Born charges with their ground state (40 atoms, 9 k-points, further k-points of its own for the field's response, spin-polarised): 16 min on 32 vCPUs (Intel Xeon).", "Together these used 9.2 vCPU-hours."]}}